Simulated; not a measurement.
{"formula": "RbSbS6", "space_group": "P2_1/c", "property": "relaxed structure and formation energy", "method": {"name": "r²SCAN+rVV10", "program": "dft"}, "notes": ["A learned potential took the relaxation's first steps, and DFT finished it. No distortion of lower symmetry was looked for, except any that an order of spins or orbitals brings, so the crystal may be unstable against one.", "The values with spin–orbit coupling rest on a further run, with no atom moved. All the others leave it out.", "The hull is built from a list of measured and predicted phases of these elements, in the same method. Most of those were relaxed by a learned potential and then loosely by DFT, which in a few left the potential's cell as it was.", "A label such as S1 counts that element's sites, in the structure's order.", "The formation energy is relative to bcc Rb, rhombohedral Sb and orthorhombic S₈.", "Our list of phases has no other structure of this formula, so none was compared.", "The gap in r²SCAN+rVV10 is typically 20 to 30% too narrow, by our tests."], "structure": {"cell": {"a": 5.798, "b": 14.263, "c": 11.19, "beta": 108.43}, "sites": [["Rb", "4e", 0.2111, 0.083, 0.3085], ["Sb", "4e", 0.4214, 0.0962, 0.8815], ["S", "4e", 0.0989, 0.1885, 0.5623], ["S", "4e", 0.1446, 0.6127, 0.6222], ["S", "4e", 0.2123, 0.7261, 0.7429], ["S", "4e", 0.2473, 0.68, 0.9233], ["S", "4e", 0.2579, 0.0619, 0.6278], ["S", "4e", 0.3916, 0.5719, 0.3725]], "relaxed_in": "r²SCAN+rVV10", "before_relaxation": {"source": "a guess, made by putting other elements into another crystal's structure, and relaxing or resizing it with learned potentials", "space_group": "P2_1/c", "cell": {"a": 5.964, "b": 14.83, "c": 11.262, "beta": 107.05}, "sites": [["Rb", "4e", 0.1877, 0.0744, 0.3083], ["Sb", "4e", 0.4141, 0.0923, 0.8832], ["S", "4e", 0.1003, 0.1823, 0.5671], ["S", "4e", 0.1703, 0.6176, 0.6244], ["S", "4e", 0.2338, 0.7221, 0.7501], ["S", "4e", 0.2418, 0.6731, 0.9231], ["S", "4e", 0.2586, 0.0618, 0.6313], ["S", "4e", 0.3998, 0.5699, 0.3728]]}}, "values": {"formation_energy_eV_per_atom": -0.433, "energy_above_hull_meV_per_atom": 5, "cohesive_energy_eV_per_atom": 3.19, "band_gap_eV": 1.67, "gap_is_direct": false, "least_direct_gap_eV": 1.73, "density_g_per_cm3": 3.02, "volume_Å3_per_atom": 27.43, "magnetic_order": "none", "formation_energy_with_spin_orbit_eV_per_atom": -0.43, "band_gap_with_spin_orbit_eV": 1.66, "least_direct_gap_with_spin_orbit_eV": 1.72, "dimensions_of_bonding": 3, "is_polar": false, "nearest_neighbours_Å": {"S–S": 2.05, "Sb–S": 2.4, "Rb–S": 3.43}, "neighbours": {"Rb": "10 S at 3.43 to 3.95 Å [1 more S at 4.18 Å]", "Sb": "5 S (4 at 2.40 to 2.74 and 1 at 3.28 Å) [1 more S at 3.43 Å]", "S1 and S3": "2 S at 2.05 to 2.07 Å (105 to 109° apart) and 1 Rb at 3.45 to 3.59 Å", "S2": "1 S at 2.06 Å, 2 Sb at 2.54 and 3.28 Å and 1 Rb at 3.43 Å", "S4": "2 S at 2.07 Å (105° apart) and 2 Rb at 3.85 and 3.95 Å", "S5": "1 S at 2.05 Å, 1 Sb at 2.74 Å (S–S–Sb 101°) and 3 Rb (1 at 3.51, 1 at 3.59 and 1 at 3.66 Å)", "S6": "2 Sb at 2.40 and 2.64 Å (95° apart) and 2 Rb at 3.44 and 3.52 Å"}, "shortest_distances_of_other_pairs_Å": {"Sb–Sb": 3.72}, "lowest_mixture_of_other_formulas": [{"formula": "S", "share_of_atoms": 0.45}, {"formula": "RbSb2S4", "space_group": "P-1", "share_of_atoms": 0.35, "formation_energy_eV_per_atom": -0.63, "structure_is_by_analogy": true}, {"formula": "Rb3SbS4", "space_group": "Pnma", "share_of_atoms": 0.2, "formation_energy_eV_per_atom": -1.087, "structure_is_from": "the Materials Project"}], "energy_above_that_mixture_meV_per_atom": 5}, "notes_on_the_results": {"notes": ["Through its 5 S, Sb shares an edge with 1 Sb, and corners with 2 Sb (Sb–S–Sb 170°). That count leaves out Rb.", "The relaxed crystal is itself among the listed phases, one built by analogy with a form of CsSbS₆.", "No moments survive from a start with parallel spins.", "The band gap is indirect, from the zone-boundary point k = (0.5, 0, 0) to the zone-boundary point k = (0.5, 0, −0.5). At their nearest, the two edges' k-points lie 0.30 Å⁻¹ apart. The least direct gap lies at a point near k = (0.5, 0, −0.46). Here k is in the reciprocal axes of the conventional cell."], "on_the_method": {"known_error": "On compounds with a large volume per atom in our tests, it missed measured formation enthalpies by 0.06 eV per atom and volumes by 1.7% on average. Its competing phases and elements may have used any of our builds. Put on one zero, their energies agreed within 0.13 meV per atom in nine of ten, but about one magnetic run in fifty ended in another state."}}, "run_times": {"relaxation_and_ground_state": ["The learned potential PET-MAD, first guess at the structure, which DFT may not use (32 atoms): 15 s on 4 vCPUs (AMD EPYC).", "r²SCAN+rVV10 single point, 2 runs (32 atoms): 18 s (12 k-points, spin-polarised) and 21 s (48 k-points) on 16 vCPUs (Intel Xeon).", "r²SCAN+rVV10 single point (32 atoms, 8 k-points): 24 s on 4 vCPUs (Intel Xeon).", "r²SCAN+rVV10 relaxation (32 atoms, 12 k-points, 11 steps): 56 s on 16 vCPUs (Intel Xeon).", "r²SCAN+rVV10 single point with band energies, 5 runs (32 atoms, 12 k-points): from 10 s (bands at 10 k-points) to 33 s (bands at 29 k-points) on 16 vCPUs (Intel Xeon), summing to 1.7 min.", "r²SCAN+rVV10+SOC single point with band energies (32 atoms, 8 k-points, bands at 12 k-points): 39 s on 16 vCPUs (Intel Xeon).", "Together these used 65 vCPU-minutes."]}}